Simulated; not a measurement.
{"formula": "SrIrPdAl2", "space_group": "P4/nmm", "property": "orbital make-up of the electronic states", "method": {"name": "r²SCAN, with Löwdin's projections of the states", "program": "our DFT code", "known_error": "In our tests on 61 crystals, our DFT code and VASP agreed within 0.05 eV on a centre and 1 point on a share nine times in ten, but another choice of orbitals often changes a share by 10 to 60% of itself, and typically moves a centre by 0.1 eV, or by 0.3 for an early metal's d and 0.7 for a metal's p."}, "notes": ["Our DFT code projects the states on free atoms' orbitals, made orthogonal by Löwdin's method, and our own script averages over energy, so counts and shares are approximate.", "A shell's centre is the mean energy of the middle 80% of its filled states, over all its element's atoms, and its marks are the means around their 10% and 90% points. Its count includes its share of the bonds, so a formally empty shell has one too.", "Energies are from the Fermi level, and states are counted down to −12 eV, or −17 for Al 3p. A shell may have gaps between its marks, so its centre is a mean and needn't be a level. Weight in a distant band can pull a mark far out, and the centre too.", "Densities of states are of both spins, and are converged to about 5%, except beside narrow peaks and in dips. Those at the Fermi level are averaged over about 0.1 eV, so beside a steep edge they take in its tail.", "The rest of the states lies in shells that aren't named, such as most elements' outer s, or in no orbital, as between the atoms. Most metals' empty p shells aren't projected on, so their neighbours' counts and shares take in part of that weight.", "The empty d shell of Sr is projected on for the shares, and not for the counts.", "The d shell of Sr is wide enough to take in part of the neighbours' states, so its weight at the Fermi level can be too high.", "These states are calculated without spin–orbit coupling, which would split Ir 5d."], "structure": {"origin_choice": 2, "cell": {"a": 4.36, "c": 10.204}, "sites": [["Sr", "2c", 0.25, 0.25, 0.2496], ["Ir", "2c", 0.25, 0.25, 0.6285], ["Pd", "2a", 0.75, 0.25, 0], ["Al", "2b", 0.75, 0.25, 0.5], ["Al", "2c", 0.25, 0.25, 0.8755]], "relaxed_in": "r²SCAN", "starting_structure": "a calculated one from the Open Quantum Materials Database"}, "values": {"filled_shells": {"Ir 5d": {"electrons_per_atom": 8.4, "centre_eV": -2.59, "lower_mark_eV": -4.2, "upper_mark_eV": -1.4}, "Pd 4d": {"electrons_per_atom": 9.4, "centre_eV": -3.66, "lower_mark_eV": -5.0, "upper_mark_eV": -2.5}, "Al 3p": {"electrons_per_atom": 2.1, "centre_eV": -3.14, "lower_mark_eV": -5.9, "upper_mark_eV": -0.5}}, "states_at_the_fermi_level_per_eV_per_atom": 0.46, "mean_states_per_eV_per_atom_in_ranges_from_the_fermi_level": {"−1.5 to 0 eV": 0.37, "−0.3 to 0 eV": 0.46, "0 to 0.3 eV": 0.47, "0 to 1.5 eV": 0.51}, "shares_at_the_fermi_level_percent": {"Al 3p": 41, "Ir 5d": 18, "Sr 4d": 14, "Pd 4d": 11, "the rest": 17}, "states_at_the_fermi_level_per_eV_per_atom_of_its_element": {"Sr 4d": 0.33, "Ir 5d": 0.41, "Pd 4d": 0.24, "Al 3p": 0.47}}, "ground_state": {"method": "r²SCAN", "program": "our DFT code", "energy_above_hull_meV_per_atom": 40, "magnetic_order": "none"}, "notes_on_the_results": {"notes": ["Within 1.5 eV of the Fermi level the density of states, per eV and atom and averaged over about 0.1 eV, is highest (0.60) at +0.70 eV. Within 1.5 eV of the Fermi level it is lowest (0.22) at −0.80 eV."]}, "run_times": {"this_property": ["Our DFT code, r²SCAN single point with density of states, 2 runs (10 atoms, 256 k-points, 1,575-point k-mesh for the density of states): 13 to 15 s each on 16 vCPUs (AMD EPYC).", "Of these, the runs added for the analysis of the shells (methods run: r²SCAN) used 4.0 vCPU-minutes.", "Of these, the runs added for the analysis of the Fermi level (methods run: r²SCAN) used 3.5 vCPU-minutes.", "A calculation may also rest on runs that weren't added for it."]}}